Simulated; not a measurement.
{"formula": "Ca3ZnON2", "space_group": "P4/mmm", "property": "large polarons", "method": {"name": "r²SCAN, by Fröhlich's model and Feynman's solution of it, from the band masses, the Born charges and the vibrations at Γ", "program": "dft", "known_error": "In our tests on six simple semiconductors and halides, the electrons' coupling lay within 20% of the value that follows from measurements in five (listed by Devreese, arXiv:cond-mat/0004497) and was half of it in CuCl (whose measured phonon we took from memory), and holes, edges of d or f bands and compounds of Pb, Bi or Po weren't tested."}, "notes": ["Masses are in electron masses, at the polar phonons' energy from each band edge, and α is the Fröhlich coupling. The model leaves out short-range forces, which can trap a carrier whatever its α."], "caution": "Some of these results are doubtful; see the notes after them.", "structure": {"cell": {"a": 3.526, "c": 8.598}, "sites": [["Ca", "1a", 0, 0, 0], ["Ca", "2h", 0.5, 0.5, 0.266], ["Zn", "1b", 0, 0, 0.5], ["O", "1c", 0.5, 0.5, 0], ["N", "2g", 0, 0, 0.2879]], "relaxed_in": "r²SCAN", "starting_structure": "a calculated one from the Alexandria database"}, "values": {"electron_frohlich_coupling": 2.21, "electron_polaron_binding_meV": 132, "electron_polaron_mass_m_e": 1.8, "hole_frohlich_coupling": 1.93, "hole_polaron_binding_meV": 115, "hole_polaron_mass_m_e": 1.4, "mean_longitudinal_polar_phonon_meV": 58}, "ground_state": {"method": "r²SCAN", "program": "dft", "energy_above_hull_meV_per_atom": 11, "magnetic_order": "none"}, "notes_on_the_results": {"notes": ["ε∞ is 5.05 and ε₀ is 15.0, and 1/ε∞ − 1/ε₀, as a mean over directions, is 0.132. The longitudinal polar modes that screen most lie between 31 and 90 meV.", "Electrons, at R: the conductivity mass is 1.0, and α uses ⟨√m⟩² = 1.2. Summed over the polar modes, α is 2.21, and with a mean phonon of 58 meV the length √(ħ/2mω) is 7.4 Å. The polaron is bound by 132 meV, and its mass is 1.8. With the band's anisotropy, the coupling is taken to add to the polaron's mass as α = 2.62 would in a round band. By direction and band, the masses run from about 0.54 to 2.8 or more, so one mass stands for them only roughly.", "Holes, at Z: the conductivity mass is 0.89, and α uses ⟨√m⟩² = 0.92, over 2 bands. Summed over the polar modes, α is 1.93, and with a mean phonon of 58 meV the length √(ħ/2mω) is 8.5 Å. The polaron is bound by 115 meV, and its mass is 1.4. With the band's anisotropy, the coupling is taken to add to the polaron's mass as α = 2.20 would in a round band. The bands' mixing, which is left out, would make the polaron heavier. By direction and band, the masses run from about 0.36 to 2.8 or more, so one mass stands for them only roughly.", "With so narrow a calculated gap, ε∞ and a light band's mass can be far off, and the polarons' values with them.", "The remaining notes are on the crystal's structure and ground state.", "At its size, the gap in r²SCAN is typically 20 to 40% too narrow, by our tests, and can be under half the real one."]}, "run_times": {"this_property": ["r²SCAN DFPT Γ-point phonons, permittivity and Born charges with their ground state (7 atoms, 128 k-points, further k-points of its own for the field's response): 33 s on 4 vCPUs (Intel Xeon).", "r²SCAN single point with band energies, 2 runs (7 atoms, 196 k-points): 6 s (bands at 49 k-points) and 7 s (bands at 56 k-points) on 4 vCPUs (Intel Xeon).", "Together these used 3.1 vCPU-minutes."]}}